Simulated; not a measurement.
{"formula": "C12H12FeN10O2", "space_group": "P2_1/c", "property": "effective masses", "method": {"name": "r²SCAN+rVV10 without spin–orbit coupling or phonons, as the bare bands' conductivity masses, averaged over each edge's carriers at 300 K", "program": "The DFT code and BoltzTraP2 26.3.1"}, "notes": ["A carrier's mass is the harmonic mean over directions.", "The distance to the next band is the least at one k-point, among the states within 0.1 eV of the edge.", "A density-of-states mass gives the effective density of states at 300 K, and can lie under the conductivity mass where a band isn't parabolic.", "Values are capped at 50 mₑ. A heavier mass is only rough, and the interpolation's noise can make it far too light.", "Coordinates of k are in the reciprocal axes of the conventional cell."], "caution": "Some of these results are doubtful; see the notes after them.", "values": {"electron_mass_mₑ": 5.5, "electron_masses_by_direction_mₑ": {"at 8° from [10−1]": 2.8, "at 15° from [101]": 9.6, "along b": 13}, "electron_density_of_states_mass_mₑ": 7.4, "effective_density_of_conduction_states_at_300_K_per_cm3": 5.1e+20, "conduction_bottom_at": "near k = (0.19, 0.06, −0.39)", "distance_to_the_next_conduction_band_eV": 0.0, "hole_mass_mₑ": "over 50", "hole_masses_by_direction_mₑ": {"at 2° from a": 39, "along b": "over 50", "at 2° from the normal to the ab plane": "over 50"}, "hole_density_of_states_mass_mₑ": 23, "effective_density_of_valence_states_at_300_K_per_cm3": 2.8e+21, "valence_top_at": "Γ", "distance_to_the_next_valence_band_eV": 0.0}, "structure": {"cell": {"a": 7.883, "b": 12.343, "c": 6.983, "beta": 98.57}, "sites": [["Fe", "2a", 0, 0, 0], ["C", "4e", 0.0855, 0.2156, 0.959], ["C", "4e", 0.2264, 0.1596, 0.8934], ["C", "4e", 0.3148, -0.0101, 0.8108], ["C", "4e", 0.3681, 0.2089, 0.8346], ["C", "4e", 0.4571, 0.034, 0.7445], ["C", "4e", 0.4866, 0.1448, 0.759], ["O", "4e", 0.143, 0.0092, 0.2613], ["N", "4e", 0.0497, 0.1797, 0.4706], ["N", "4e", 0.0416, 0.6549, 0.4891], ["N", "4e", 0.1032, 0.677, 0.9679], ["N", "4e", 0.1587, 0.7245, 0.4434], ["N", "4e", 0.2007, 0.0506, 0.8869], ["H", "4e", 0.1088, 0.0692, 0.3429], ["H", "4e", 0.1387, 0.5578, 0.8389], ["H", "4e", 0.2913, 0.5965, 0.3068], ["H", "4e", 0.3815, 0.2039, 0.3461], ["H", "4e", 0.4011, 0.6808, 0.788], ["H", "4e", 0.4524, 0.4815, 0.8122]], "relaxed_in": "r²SCAN+rVV10", "starting_structure": "a measured one from the Crystallography Open Database"}, "ground_state": {"method": "r²SCAN+rVV10", "program": "dft", "energy_above_hull_meV_per_atom": 229, "magnetic_order": "none"}, "notes_on_the_results": {"notes": ["Holes, whose edge lies at Γ: 39.3 mₑ at 2° from a, 120 along b and 290 at 2° from the normal to the ab plane, with a harmonic mean of 80. Their density-of-states mass, with all bands and valleys, is 23.0 mₑ. At the edge's own wavevector, the next band lies 0.03 eV lower. Among the states within 0.1 eV of the edge, that vertical distance falls to zero.", "HSE06 puts the conduction bottom near k = (0.11, 0, −0.41), so the electrons' masses may differ from these.", "HSE06 puts the valence top near k = (0.11, 0, −0.41), so the holes' masses may differ from these.", "The gap of these bands, 1.48 eV, is well under HSE06's with spin–orbit coupling, 2.93, so their edges may be other states than the real ones, or have other shapes.", "The remaining notes are on the crystal's structure and ground state.", "Its volume ends 12% smaller than in the measured structure from which it began. The calculation leaves out thermal and zero-point expansion.", "An atom of Fe has a shortest bond of 1.94 Å, against 2.14 in the starting structure. So it may have ended in a lower spin state than the real crystal's, and then the structure, moments and gap aren't the real one's.", "In our tests on crystals of molecules, so narrow a gap in r²SCAN+rVV10 was typically 40 to 50% narrower than HSE06's."], "on_the_method": {"known_error": "We have no test on crystals of molecules or on bands as narrow as its electrons' and holes', whose masses depend strongly on the functional, and whose real carriers often hop as small polarons."}}, "run_times": {"this_property": ["r²SCAN+rVV10 single point with band energies, 6 runs (74 atoms, 20 k-points): from 13 s (bands at 2 k-points) to 3.2 min (bands at 320 k-points) on 16 vCPUs (Intel Xeon), summing to 8.0 min.", "BoltzTraP2, band interpolation and Boltzmann transport (74 atoms, 10 bands, 276 irreducible k-points): 3 s on 4 vCPUs (AMD EPYC).", "Together these used 2.1 vCPU-hours."]}}